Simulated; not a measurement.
{"formula": "LiMgSbO4", "space_group": "Imma", "property": "electric field gradients and quadrupole couplings", "method": {"name": "r²SCAN", "program": "dft", "known_error": "In our tests on 74 crystals, 83 quadrupole couplings of various elements lay typically 10% from the measured ones, and within 25% four times in five, though small ones can be far off."}, "notes": ["The gradients are for atoms at rest. Vzz is the tensor's principal value of largest size. A coupling is the size of eQVzz/h, for the isotope's tabulated quadrupole moment Q (Stone, IAEA, INDC(NDS)-0833, 2021). A site's number counts its element's sites in the structure's order.", "Spin–orbit coupling is left out, which can move the gradients at and beside Sb. In our tests it moved some heavy elements' by next to nothing, and Bi's in Bi₂Se₃ by over half.", "The remaining notes are on the crystal's structure and ground state.", "The gap in r²SCAN is typically 20 to 30% too narrow, by our tests."], "caution": "Some of these results are doubtful; see the notes after them.", "values": {"sites": {"Li": {"Vzz_1e21_V_per_m2": 0.069, "asymmetry": 0.96, "isotope": "7Li", "quadrupole_coupling_size_MHz": 0.066, "highest_NQR_line_MHz": 0.038}, "Mg": {"Vzz_1e21_V_per_m2": 1.55, "asymmetry": 0.4, "isotope": "25Mg", "quadrupole_coupling_size_MHz": 7.47, "highest_NQR_line_MHz": 2.18}, "Sb": {"Vzz_1e21_V_per_m2": -19.7, "asymmetry": 0.51, "Vzz_axis": "towards a neighbouring O", "isotope": "121Sb", "quadrupole_coupling_size_MHz": 259, "highest_NQR_line_MHz": 74.3}, "O1": {"Vzz_1e21_V_per_m2": 10.1, "asymmetry": 0.03, "isotope": "17O", "quadrupole_coupling_size_MHz": 6.26, "highest_NQR_line_MHz": 1.88}, "O2": {"Vzz_1e21_V_per_m2": -7.85, "asymmetry": 0.81, "isotope": "17O", "quadrupole_coupling_size_MHz": 4.86, "highest_NQR_line_MHz": 1.33}}}, "structure": {"cell": {"a": 6.015, "b": 6.136, "c": 8.593}, "sites": [["Li", "4e", 0, 0.25, 0.6473], ["Mg", "4c", 0.25, 0.25, 0.25], ["Sb", "4a", 0, 0, 0], ["O", "8h", 0, 0.0199, 0.2249], ["O", "8i", 0.2249, 0.25, 0.0022]], "relaxed_in": "r²SCAN", "starting_structure": "a calculated one from the Alexandria database"}, "ground_state": {"method": "r²SCAN", "program": "dft", "energy_above_hull_meV_per_atom": 22, "magnetic_order": "none"}, "notes_on_the_results": {"notes": ["By Löwdin's projections, Sb's p orbital along the axis of Vzz holds 0.63 electrons, and the two across it 0.60 each on average. These counts move charge from anions to cations, so they compare only between sites with like neighbours, and to about 0.03 electron. In our tests an imbalance of under 0.2 electron followed the gradient poorly.", "Where the asymmetry is near 1, Vzz's sign and axis say little."]}, "run_times": {"this_property": ["r²SCAN single point with electric field gradients (14 atoms, 6×6×6 k-mesh): 14 s on 4 vCPUs (Intel Xeon).", "r²SCAN single point (14 atoms, 6×6×6 k-mesh): 23 s on 4 vCPUs (Intel Xeon).", "Together these used 2.5 vCPU-minutes."]}}